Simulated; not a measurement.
{"formula": "ScInTe3", "space_group": "Cmc2_1", "property": "one free layer's structure and bands, and the energy to peel it off the crystal", "method": {"name": "r²SCAN+rVV10, with HSE06 for the gap that is marked so", "program": "dft", "known_error": "In our tests its exfoliation energies lay within the wide scatter of measurements for three crystals and 35% under the one measurement for a fourth, the gaps of 11 monolayers were on average a fifth narrower than tunnelling spectra give on a substrate (which itself narrows them), and the ionisation energies of three dichalcogenides were within 0.15 eV of the usual values on a substrate, so that with the narrow gaps their affinities came out 0.4 to 0.6 eV too large, while wide-gap BN's ionisation energy was 1.5 eV too small. Those tests were all without HSE06."}, "notes": ["The layer's other figures leave out spin–orbit coupling.", "The shortest contact between the crystal's layers is Te–Te.", "The layer was relaxed with about 14 Å of vacuum between its images, keeping its symmetry, and wasn't tested for distortions or unstable vibrations. Its cell is converged to about 0.3% by its stress, with any steps made between relaxations in fixed cells.", "The space group and the ground state are the bulk crystal's, as are the sizes of the errors in the later notes, though their warnings about the method hold for the layer too.", "The remaining notes are on the crystal's structure and ground state.", "Without spin–orbit coupling, a narrow gap in r²SCAN+rVV10 of a compound of Sb, Te, Hg or Tl can be too wide as well as too narrow.", "With spin–orbit coupling a gap in r²SCAN+rVV10 is usually too narrow, so it needn't be nearer the real one than the gap without."], "caution": "Some of these results are doubtful; see the notes after them.", "values": {"exfoliation_energy_meV_per_Å2": 16.3, "exfoliation_energy_meV_per_atom": 49, "layer_band_gap_eV": 0.83, "layer_gap_is_direct": false, "layer_least_direct_gap_eV": 0.99, "layer_valence_top_at": "Γ", "layer_conduction_bottom_at": "S", "layer_band_gap_hse06_eV": 1.25, "layer_band_gap_with_spin_orbit_eV": 0.63, "layer_ionisation_energy_eV": 5.45, "layer_electron_affinity_eV": 4.61, "layer_magnetic_order": "none", "layer_thickness_between_outermost_nuclei_Å": 8.34, "layer_strain_when_freed_percent": {"least": -0.2, "greatest": 0.2}, "layer_spacing_in_the_crystal_Å": 10.91, "shortest_contact_between_layers_Å": 4.15}, "structure": {"free_layer": {"layer_group_in_its_standard_setting": "pm2_1n", "cell": {"a": 4.27, "b": 7.081, "gamma": 90.0}, "columns": ["element", "x", "y", "height_Å"], "atoms": [["Sc", 0.5, 0.5385, -1.81], ["Sc", 0.0, 0.0385, 1.81], ["In", 0.0, 0.9614, -2.832], ["In", 0.5, 0.4614, 2.832], ["Te", 0.5, 0.7878, -4.168], ["Te", 0.0, 0.3448, -3.219], ["Te", 0.0, 0.7571, -0.393], ["Te", 0.5, 0.2571, 0.393], ["Te", 0.5, 0.8448, 3.219], ["Te", 0.0, 0.2878, 4.168]], "relaxed_in": "r²SCAN+rVV10"}, "bulk_crystal": {"cell": {"a": 4.281, "b": 21.829, "c": 7.065}, "sites": [["Sc", "4a", 0, 0.1675, 0], ["In", "4a", 0, 0.3808, 0.0805], ["Te", "4a", 0, 0.0582, 0.7543], ["Te", "4a", 0, 0.2683, 0.2817], ["Te", "4a", 0, 0.3965, 0.6951]], "relaxed_in": "r²SCAN+rVV10", "starting_structure": "a calculated one from the Alexandria database"}}, "ground_state": {"method": "r²SCAN+rVV10", "program": "dft", "energy_above_hull_meV_per_atom": 14, "magnetic_order": "none"}, "notes_on_the_results": {"notes": ["Where the edges lie is less sure than the gap, since other valleys may come close.", "In HSE06, by the DFT code, at the same positions and without spin–orbit coupling, the layer's gap is 1.25 eV, indirect by 0.17 eV. The crystal's gap in HSE06 is 1.16 eV.", "In the DFT code's r²SCAN+rVV10, the layer's gap is 0.63 eV with spin–orbit coupling and 0.83 eV without."]}, "run_times": {"this_property": ["r²SCAN+rVV10 single point, 8 runs (10 atoms): from 25 s (18 k-points) to 2.4 min (160 k-points) on 4 vCPUs, summing to 9.9 min.", "r²SCAN+rVV10 single point, 2 runs (10 atoms, 160 k-points): 16 to 21 s each on 16 vCPUs (AMD EPYC).", "r²SCAN+rVV10 relaxation in a fixed cell, 4 runs (10 atoms, 40 k-points, cell with vacuum): from 29 s (3 steps) to 68 s (4 steps) on 16 vCPUs (AMD EPYC), summing to 2.9 min.", "r²SCAN+rVV10 single point with band energies, 12 runs (10 atoms): from 15 s (40 k-points, bands at 21 k-points, cell with vacuum) to 62 s (30 k-points, bands at 21 k-points) on 16 vCPUs, summing to 6.4 min.", "HSE06 single point with band energies (10 atoms, 18 k-points, bands at 1 k-point): 1.9 min on 32 vCPUs (AMD EPYC).", "HSE06 single point (10 atoms, 80 k-points): 66 s on 32 vCPUs (AMD EPYC).", "r²SCAN+rVV10+SOC single point with band energies, 2 runs (10 atoms, 18 k-points): 3.9 min (bands at 12 k-points) and 14 min (with a search for the band edges) on 16 vCPUs.", "Together these used 9.7 vCPU-hours."]}}